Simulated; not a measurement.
{"material": "Zr2Ni2Sn", "space_group": "P4_2/mnm (136)", "method": "Plane-wave PAW DFT in our DFT code, on a perfect, fully ordered crystal, which may really be disordered, or stable only at another pressure or temperature. The main method, r²SCAN, relaxed it at 0 K within its space group, and searched its primitive cell for a lower electronic or magnetic state. Its Fermi surface is in r²SCAN, PBEsol, LAK (the meta-GGA of Lebeda, Aschebrock and Kümmel), HSE06 and r²SCAN with spin–orbit coupling, all from that structure and any moments, with no further search. Spin–orbit coupling is left out unless it's named. The interpolated bands were cut into sheets at a row of energies, for a thermal mean at 295 K, and Chambers's formula was summed over the electrons' semiclassical orbits on them, without magnetic breakdown. Except in any section on phonons, the scattering isn't calculated. Every state is assumed to have either the same mean free path λ or the same relaxation time, whose size then cancels from the weak-field Hall coefficient. In r²SCAN, PBEsol, LAK, HSE06 and r²SCAN with spin–orbit coupling the sheets are the program's coarser ones, since the run with the usual ones failed. The Hall tensors for assumed scattering in r²SCAN, PBEsol, LAK, HSE06 and r²SCAN with spin–orbit coupling, at 295 K, and any bands' parts of them, come instead from further runs, in which our own code summed the weak-field limit of Chambers's formula over the sheets' triangles, with no orbits. Those sheets were cut at the usual accuracy.", "definitions": "The Hall tensor R is that of E = (R B) × J, and is negative for electrons. Its mean is a third of its trace. The Hall density is 1/|eR|, from that mean, and counts the carriers only for a single round pocket. ρλ is the resistivity times an equal path, and its mean is that of the mean conductivity. The Hall mobility is the size of the mean R over the mean resistivity, so in an anisotropic metal it mixes directions. It's left out where the anisotropy is extreme, or puts it above the mobility for every choice of axes. The ballistic conductance is per area of the named plane. x lies along a, y in the plane of a and b, and z at right angles to both.", "tests": "Our tests, as shares of a Hall tensor's largest component (or of 0.5e-10 m³/C, if that is more), for assumed scattering: in the main method, finer meshes and sheets moved about 4,000 metals' tensors at 0 K by a median 0.3%, about one in 100 by over 10%, and the worst by 56%. Our own sum over the triangles stands in for the orbits where the usual sheets failed, where ρλ differs over tenfold between directions, or where the tensors at 0 and 295 K lie very far apart. In PBEsol, VASP with BoltzTraP2 repeated 131 cells of up to 8 atoms within a median 2.5% for equal paths and 5% for equal times, though a tenth were over about 20% off, and the worst 73%. The finer settings moved the mean transverse magnetoresistance at 100 T nm by a median 0.3% of itself and up to 20%, where it's over 0.001%. HSE06's k-mesh is twice as coarse as the others', and neither it nor the phonons' meshes were tested.", "lab_check": "Our Hall coefficients missed their lab check, which was fixed beforehand for equal paths. In 15 nonmagnetic compounds at room temperature, two of them silicides and none an aluminide, the main method's differed from the measured ones by a median 59%, with one sign wrong, and 5 of 14 elements' signs were wrong too. For equal times the compounds' differed by 57%, with no sign wrong. With the phonons' own scattering they differed by 39%, with no sign wrong, in the 14 that gave a value. Most of the measurements are of films or were read off figures, and three doubtful ones were left out. Other studies of three of our worst misses, which we looked for only afterwards, differ from those used by up to tenfold and lie nearer to ours, so these figures may overstate our errors up to twofold.", "doubts": ["Some of these results are doubtful; see the notes after them."], "with_the_phonons'_scattering": "Its phonons weren't calculated, so its stability is unchecked too.", "Hall_coefficient_at_295_K_for_assumed_scattering_1e-10_m3_C": {"r²SCAN": {"equal_mean_free_paths": {"field along a": -4.59, "field along c": 9.08, "mean": -0.031}, "equal_relaxation_times": {"field along a": -0.027, "field along c": -0.936, "mean": -0.33}}, "PBEsol": {"equal_mean_free_paths": {"field along a": -3.98, "field along c": 9.15, "mean": 0.395}, "equal_relaxation_times": {"field along a": -0.677, "field along c": -2.04, "mean": -1.13}}, "LAK": {"equal_mean_free_paths": {"field along a": -4.18, "field along c": 8.42, "mean": 0.017}, "equal_relaxation_times": {"field along a": 2.01, "field along c": 1.19, "mean": 1.74}}, "HSE06": {"equal_mean_free_paths": {"field along a": -5.26, "field along c": 12.7, "mean": 0.74}, "equal_relaxation_times": {"field along a": 6.87, "field along c": 18.6, "mean": 10.8}}, "r²SCAN with spin–orbit coupling": {"equal_mean_free_paths": {"field along a": -4.92, "field along c": 9.16, "mean": -0.228}, "equal_relaxation_times": {"field along a": -0.818, "field along c": -1.81, "mean": -1.15}}}, "its_mean_for_equal_paths": {"sign": "The methods disagree on its sign.", "range_across_methods_1e-10_m3_C": 0.968, "as_percent_of_their_mean_size": 340.0, "equal_times_give_the_opposite_sign_in": ["PBEsol"]}, "by_band_in_r²SCAN_for_equal_paths": {"about": "The bands near the Fermi level, upwards in energy, but for those with next to no part. Two that a screw axis sticks together on a face of the zone count as one.", "bands": [{"percent_of_the_conductivity": 3.2, "part_of_the_mean_Hall_coefficient_1e-10_m3_C": 1.63}, {"percent_of_the_conductivity": 44.1, "part_of_the_mean_Hall_coefficient_1e-10_m3_C": 9.32}, {"percent_of_the_conductivity": 52.6, "part_of_the_mean_Hall_coefficient_1e-10_m3_C": -11.0}]}, "magnetoresistance": {"about": "The rise of the resistivity in a field, in % and to no finer than 0.001, for equal paths. It depends only on the field times the path. A mean is over fields and currents along x, y and z. These values have no lab check.", "transverse_mean": {"r²SCAN": {"100 T nm": 3.0, "1000 T nm": 84.0}, "PBEsol": {"100 T nm": 3.0, "1000 T nm": 82.0}, "LAK": {"100 T nm": 3.1, "1000 T nm": 86.0}, "HSE06": {"100 T nm": 3.8, "1000 T nm": 93.0}, "r²SCAN with spin–orbit coupling": {"100 T nm": 3.4, "1000 T nm": 88.0}}, "longitudinal_mean": {"r²SCAN": {"100 T nm": 1.1, "1000 T nm": 19.0}, "PBEsol": {"100 T nm": 1.1, "1000 T nm": 21.0}, "LAK": {"100 T nm": 1.1, "1000 T nm": 18.0}, "HSE06": {"100 T nm": 1.3, "1000 T nm": 20.0}, "r²SCAN with spin–orbit coupling": {"100 T nm": 0.94, "1000 T nm": 15.0}}, "in_r²SCAN_at_100_T_nm": {"field along x": {"current along x": 1.3, "current along y": 2.5, "current along z": 5.3}, "field along y": {"current along x": 2.5, "current along y": 1.3, "current along z": 5.3}, "field along z": {"current along x": 1.4, "current along y": 1.4, "current along z": 0.52}}}, "Fermi_surface": {"r²SCAN": {"rho_lambda_1e-16_ohm_m2": {"along a": 30.7, "along c": 17.9, "mean": 24.8}, "mean_speed_1e5_m_s": 2.96, "ballistic_conductance_1e15_S_m2": {"(001)": 0.367, "(100)": 0.261, "(110)": 0.25, "(101)": 0.326, "(111)": 0.309}}, "PBEsol": {"rho_lambda_1e-16_ohm_m2": {"along a": 27.8, "along c": 17.2, "mean": 23.1}, "mean_speed_1e5_m_s": 2.78, "ballistic_conductance_1e15_S_m2": {"(001)": 0.387, "(100)": 0.286, "(110)": 0.272, "(101)": 0.347, "(111)": 0.332}}, "LAK": {"rho_lambda_1e-16_ohm_m2": {"along a": 32.1, "along c": 19.0, "mean": 26.1}, "mean_speed_1e5_m_s": 2.89, "ballistic_conductance_1e15_S_m2": {"(001)": 0.347, "(100)": 0.25, "(110)": 0.237, "(101)": 0.31, "(111)": 0.295}}, "HSE06": {"rho_lambda_1e-16_ohm_m2": {"along a": 37.5, "along c": 21.0, "mean": 29.7}, "mean_speed_1e5_m_s": 3.24, "ballistic_conductance_1e15_S_m2": {"(001)": 0.312, "(100)": 0.216, "(110)": 0.206, "(101)": 0.274, "(111)": 0.258}}, "r²SCAN with spin–orbit coupling": {"rho_lambda_1e-16_ohm_m2": {"along a": 31.4, "along c": 18.5, "mean": 25.5}, "mean_speed_1e5_m_s": 2.91, "ballistic_conductance_1e15_S_m2": {"(001)": 0.357, "(100)": 0.254, "(110)": 0.245, "(101)": 0.316, "(111)": 0.301}}}, "at_0_K": {"Hall_coefficient_1e-10_m3_C": {"r²SCAN": {"equal_mean_free_paths": {"field along a": -5.88, "field along c": 10.9, "mean": -0.281}, "equal_relaxation_times": {"field along a": -0.825, "field along c": -0.807, "mean": -0.819}}}, "largest_change_of_a_component_with_finer_meshes_and_sheets_in_r²SCAN": {"equal_mean_free_paths": {"1e-10_m3_C": 0.016, "percent_of_the_largest_component": 0.1}, "equal_relaxation_times": {"1e-10_m3_C": 0.041, "percent_of_the_largest_component": 4.9}}}, "copper_calculated_likewise": {"Hall_coefficient_at_295_K_1e-10_m3_C": {"with_the_phonons'_scattering": {"r²SCAN": -0.399, "PBEsol": -0.389, "RPBE": -0.477}, "equal_mean_free_paths": {"r²SCAN": -0.357, "PBEsol": -0.358, "LAK": -0.35, "HSE06": -0.375}, "equal_relaxation_times": {"r²SCAN": -0.452, "PBEsol": -0.453, "LAK": -0.444, "HSE06": -0.472}}, "transverse_magnetoresistance_at_100_T_nm_percent": {"r²SCAN": 0.027, "PBEsol": 0.027, "LAK": 0.027, "HSE06": 0.028}}, "structure_in_r²SCAN": {"conventional_cell": {"lengths_A": [7.0664, 7.0664, 6.823], "angles_deg": [90.0, 90.0, 90.0]}, "primitive_vectors_A": [[7.0664, 0.0, 0.0], [0.0, 7.0664, 0.0], [0.0, 0.0, 6.823]], "fractional_sites": [["Zr", 0.1549, 0.1549, 0.0], ["Zr", 0.8451, 0.8451, 0.0], ["Zr", 0.3451, 0.6549, 0.5], ["Zr", 0.6549, 0.3451, 0.5], ["Zr", 0.3179, 0.6821, 0.0], ["Zr", 0.6821, 0.3179, 0.0], ["Zr", 0.8179, 0.8179, 0.5], ["Zr", 0.1821, 0.1821, 0.5], ["Ni", 0.3742, 0.3742, 0.2142], ["Ni", 0.6258, 0.6258, 0.2142], ["Ni", 0.1258, 0.8742, 0.7142], ["Ni", 0.8742, 0.1258, 0.7142], ["Ni", 0.1258, 0.8742, 0.2858], ["Ni", 0.8742, 0.1258, 0.2858], ["Ni", 0.3742, 0.3742, 0.7858], ["Ni", 0.6258, 0.6258, 0.7858], ["Sn", 0.0, 0.5, 0.25], ["Sn", 0.0, 0.5, 0.75], ["Sn", 0.5, 0.0, 0.25], ["Sn", 0.5, 0.0, 0.75]]}, "notes_on_the_results": {"doubts": ["In HSE06 the program warned of a possible lower state, with a gap or unpaired spins, though true metals can get that warning too. None was searched for.", "For a field along at least one axis, the Hall coefficient's sign depends on the scattering.", "In r²SCAN its bands' parts of the mean Hall coefficient for equal paths nearly cancel, so unequal scattering could change even its sign."]}, "run_times": ["r²SCAN relaxation of the crystal, with a search for lower electronic states, in our DFT code (20 atoms): 163 s on 32 vCPUs (AMD EPYC).", "r²SCAN Fermi sheets at 295 K, with their orbits in a magnetic field, in our DFT code, in which at least one calculation stopped for want of memory: 319 s on 16 vCPUs (Intel Xeon).", "r²SCAN Fermi sheets at 295 K, with their orbits in a magnetic field, in our DFT code (20 atoms): 92 s on 16 vCPUs (Intel Xeon).", "r²SCAN Fermi sheets at 0 K, with their orbits in a magnetic field, in our DFT code, 2 runs (20 atoms): 61 to 178 s each on 16 vCPUs (Intel Xeon).", "PBEsol Fermi sheets at 295 K, with their orbits in a magnetic field, in our DFT code, in which at least one calculation stopped for want of memory: 188 s on 16 vCPUs (Intel Xeon).", "PBEsol Fermi sheets at 295 K, with their orbits in a magnetic field, in our DFT code (20 atoms): 56 s on 16 vCPUs (AMD EPYC).", "LAK Fermi sheets at 295 K, with their orbits in a magnetic field, in our DFT code, in which at least one calculation stopped for want of memory: 300 s on 16 vCPUs (Intel Xeon).", "LAK Fermi sheets at 295 K, with their orbits in a magnetic field, in our DFT code (20 atoms): 89 s on 16 vCPUs (Intel Xeon).", "HSE06 Fermi sheets at 295 K, with their orbits in a magnetic field, in our DFT code, in which at least one calculation stopped for want of memory: 484 s on 16 vCPUs (AMD EPYC 9755).", "HSE06 Fermi sheets at 295 K, with their orbits in a magnetic field, in our DFT code (20 atoms): 158 s on 16 vCPUs (AMD EPYC 9755).", "r²SCAN with spin–orbit coupling Fermi sheets at 295 K, with their orbits in a magnetic field, in our DFT code, in which at least one calculation stopped for want of memory: 583 s on 16 vCPUs (Intel Xeon).", "r²SCAN with spin–orbit coupling Fermi sheets at 295 K, with their orbits in a magnetic field, in our DFT code (20 atoms): 132 s on 16 vCPUs (AMD EPYC).", "r²SCAN Fermi sheets at 295 K, for the sum over their triangles, in our DFT code (20 atoms): 331 s on 16 vCPUs (AMD EPYC 9755).", "PBEsol Fermi sheets at 295 K, for the sum over their triangles, in our DFT code, 2 runs (20 atoms): 123 to 278 s each on 16 vCPUs (AMD EPYC).", "LAK Fermi sheets at 295 K, for the sum over their triangles, in our DFT code, 2 runs (20 atoms): 113 to 272 s each on 16 vCPUs (AMD EPYC, Intel Xeon).", "HSE06 Fermi sheets at 295 K, for the sum over their triangles, in our DFT code, 2 runs (20 atoms): 503 to 699 s each on 16 vCPUs (AMD EPYC, Intel Xeon).", "r²SCAN with spin–orbit coupling Fermi sheets at 295 K, for the sum over their triangles, in our DFT code, 2 runs (20 atoms): 487 to 726 s each on 16 vCPUs (AMD EPYC, Intel Xeon)."]}